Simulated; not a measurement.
{"film": "amorphous In–Ga–Zn oxide (In:Ga:Zn = 1:3:6)", "defect": "an oxygen vacancy", "method": "Plane-wave PAW DFT in VASP 6.6.1, with the potentials In_d, Ga_d_GW, Zn, O and H, at 450 eV, in a periodic amorphous cell of about 72 metal atoms, made self-consistent at the one k-point (¼, ¼, ¼). Each run begins with a rough one in PBEsol, which in a charged cell gives a BRMIX warning, as it starts from neutral atoms. Every run is a single point at a structure that r²SCAN relaxed in our DFT code, in a cell that a learned potential had quenched. A defect's structure is a minimum from a search about one site. It needn't be the lowest there, nor its charge the stable one. The cell has one defect for about 100 O, and a uniform background cancels any charge. Its O are matched to the perfect film's by the least movement, which also names any vacant site, and a distance from the defect is from the nearest of that site and its H. The O K edge is the absorption of X-rays by one O's 1s electron, in the dipole approximation, as the mean of three polarisations. The cell is made self-consistent, without spin, with a whole 1s electron or half of one taken from that O and from the cell, in the meta-GGA r²SCAN or LAK. With that density held, the empty levels are found at four special k-points. A line's energy is its level, plus the cost in total energy of the whole hole in the same functional, plus one constant for each method, which puts crystalline ZnO's highest peak at 537.6 eV, the median of seven published spectra, which span 1.1 eV. Lines are Gaussians, 1 eV wide at half height, and there are no vibrations or excitations of a second electron. Everything is for 528 to 548 eV. The edge is where the cross-section first reaches 0.25 Mb, the mean energy is weighted by it, and a peak is a maximum that stands out by 3% of the highest. An initial-state shift is the depth of r²SCAN's 1s level with no hole, less the mean in the perfect cell. For that, the levels of the half of the atoms that lie furthest from the defect are aligned with the perfect cell's. The O is the hydroxyl's, or at a vacancy the one within 4 Å whose level the vacancy changes most, up or down. It's compared with the O at the same site of the perfect film. A film's spectrum would be the mean over all its O. In, Ga and Zn count as bonded to O within 2.65, 2.35 and 2.5 Å, and to H within 2.45, 2.2 and 2.25, and H to O within 1.3.", "film's_making": "The film is modelled by 8 cubic, periodic and stoichiometric cells of 154 atoms, with no surface and no hydrogen of their own. A learned potential cooled each from a melt, at 10 K/ps from 1,900 to 700 K, at no pressure. r²SCAN relaxed the cells to zero pressure, though a cube keeps a shear stress of about 1 GPa, and aged them: it put a vacancy (neutral, and +2) or a proton at each O, or a hydride beside each metal atom, relaxed, undid that and relaxed again, and kept any form that was over 0.04 eV lower with no O–O or metal–metal bond. A wider search can still find lower ones. A sputtered or ALD film isn't made so, and its structure may differ.", "known_errors": "At three sites in r²SCAN with a whole hole, a 3×3×3 mesh in place of the four k-points changed the cross-section by 1% on average, and moved the edge and peaks by at most 0.1 eV, though a faint peak can come or go. No larger cell was tried, and no second code has repeated a spectrum.", "lab_check": "Six measured peaks of crystalline β-Ga₂O₃, In₂O₃ and Mg(OH)₂ were compared with our nearest ones. On the scale that we had fixed beforehand, from the highest peaks of ZnO and MgO, r²SCAN's with a whole hole were 1.0 eV off on average, or 30% of the peaks' spacing, which misses our bar of 15%. That matched different peaks of MgO, so after seeing the spectra we set the scale here on ZnO alone. On it the miss is 0.5 eV (15%) with a whole hole in either functional, which is no fresh test. Half a hole does as well on the oxides, but gives no separate first peak in the hydroxide. The heights weren't checked, and we found no measured spectrum of a film like these or of a defect.", "series": "O K edges: oxygen vacancies in amorphous In–Ga–Zn oxide (In:Ga:Zn = 1:3:6)", "cell": {"name": "cell 7, site 73", "atoms_with_no_defect": "In7 Ga21 Zn42 O84", "side_Å": 12.59, "film's_density_g/cm³": 5.44}, "charge": "0", "metals_about_the_vacant_site_in_the_perfect_film": "Zn4", "atoms_within_4_Å_of_the_defect_or_described_below,_by_their_numbers_in_this_cell,_xyz_in_Å": "the vacant site: 0.00 0.00 0.00; Zn 38: 0.34 -0.30 1.58; Zn 66: 0.46 -1.64 -0.47; Zn 64: -1.71 0.08 -0.47; O 138: 1.93 1.04 1.52; O 119: 2.33 -1.23 -0.76; Zn 56: 1.91 2.12 -0.12; O 110: -2.38 1.25 1.14; Zn 36: 2.95 -0.59 0.93; O 113: -2.40 -1.71 -1.24; O 125: -0.42 0.82 -3.13; O 117: -0.58 -0.07 3.29; O 95: -2.61 1.56 -1.64; O 135: 1.95 -1.74 2.26; O 70: 2.15 1.74 -2.07; O 107: 0.27 -2.83 -2.06; O 126: 0.55 -3.45 0.43; Ga 18: -2.34 0.29 2.71; Zn 46: 2.91 -0.15 -2.15; O 86: 1.05 3.62 0.64; Ga 14: -1.39 2.35 -2.81", "O": "atom 135", "is": "the most changed O within 4 Å", "neighbours_(and_how_many_O_each_metal_has)": "Ga at 1.87 Å (4 O), Zn at 1.99 Å (4 O), Zn at 2.02 Å (4 O), Zn at 2.26 Å (3 O)", "from_the_defect_Å": 3.45, "in_the_perfect_film": "Ga at 1.88 Å (4 O), Zn at 2.00 Å (4 O), Zn at 2.04 Å (4 O), Zn at 2.10 Å (4 O)", "moved_from_there_Å": 0.06, "initial-state_shift_in_r²SCAN_eV": 0.17, "of_which_the_change_from_the_perfect_film_eV": -0.26, "absorption_in_the_perfect_film": {"cross-section_in_Mb_at_every_0.5_eV_from_528_eV": {"r²SCAN, whole hole": "0.00 0.00 0.00 0.00 0.00 0.00 0.00 0.02 0.08 0.24 0.48 0.71 0.90 1.04 1.11 1.11 1.09 1.19 1.20 1.01 0.81 0.65 0.57 0.51 0.46 0.42 0.41 0.42 0.42 0.39 0.35 0.32 0.31 0.32 0.30 0.31 0.36 0.39 0.38 0.36 0.36", "r²SCAN, half a hole": "0.00 0.00 0.00 0.00 0.00 0.00 0.02 0.06 0.15 0.29 0.43 0.58 0.73 0.85 0.99 1.05 1.14 1.39 1.50 1.37 1.11 0.93 0.81 0.71 0.62 0.57 0.57 0.59 0.55 0.49 0.43 0.40 0.39 0.35 0.35 0.40 0.43 0.43 0.43 0.42 0.41", "LAK, whole hole": "0.00 0.00 0.00 0.00 0.00 0.00 0.00 0.02 0.10 0.27 0.51 0.71 0.89 1.02 1.07 1.07 1.08 1.19 1.15 0.95 0.76 0.60 0.53 0.48 0.44 0.41 0.39 0.40 0.40 0.37 0.34 0.31 0.31 0.32 0.30 0.31 0.36 0.38 0.37 0.35 0.35"}, "peaks_in_eV_(and_Mb)": {"r²SCAN, whole hole": "535.3 (1.12), 536.7 (1.23)", "r²SCAN, half a hole": "536.9 (1.50)", "LAK, whole hole": "536.6 (1.21)"}, "edge_eV": {"r²SCAN, whole hole": 532.53, "r²SCAN, half a hole": 532.37, "LAK, whole hole": 532.44}, "mean_energy_eV": {"r²SCAN, whole hole": 538.54, "r²SCAN, half a hole": 538.87, "LAK, whole hole": 538.49}}, "absorption_with_the_defect": {"cross-section_in_Mb_at_every_0.5_eV_from_528_eV": {"r²SCAN, whole hole": "0.00 0.00 0.00 0.00 0.00 0.00 0.02 0.06 0.17 0.39 0.63 0.74 0.81 0.90 0.95 1.01 1.10 1.20 1.16 0.96 0.74 0.64 0.57 0.54 0.50 0.44 0.43 0.44 0.42 0.38 0.36 0.35 0.34 0.32 0.31 0.32 0.32 0.33 0.33 0.34 0.34", "r²SCAN, half a hole": "0.00 0.00 0.00 0.00 0.00 0.02 0.05 0.13 0.27 0.45 0.56 0.61 0.68 0.79 0.89 0.97 1.15 1.43 1.47 1.22 1.01 0.88 0.81 0.75 0.64 0.60 0.62 0.59 0.52 0.48 0.45 0.43 0.40 0.38 0.38 0.38 0.38 0.38 0.38 0.38 0.38", "LAK, whole hole": "0.00 0.00 0.00 0.00 0.00 0.00 0.03 0.08 0.20 0.43 0.63 0.72 0.80 0.87 0.91 0.99 1.11 1.18 1.10 0.89 0.69 0.59 0.54 0.52 0.47 0.42 0.42 0.42 0.39 0.36 0.35 0.34 0.33 0.32 0.32 0.32 0.32 0.32 0.32 0.33 0.33"}, "peaks_in_eV_(and_Mb)": {"r²SCAN, whole hole": "536.6 (1.21)", "r²SCAN, half a hole": "536.8 (1.50)", "LAK, whole hole": "536.5 (1.18)"}, "edge_eV": {"r²SCAN, whole hole": 532.21, "r²SCAN, half a hole": 531.95, "LAK, whole hole": 532.12}, "mean_energy_eV": {"r²SCAN, whole hole": 538.44, "r²SCAN, half a hole": 538.73, "LAK, whole hole": 538.4}}, "change_from_the_perfect_film_eV": {"edge": {"r²SCAN, whole hole": -0.32, "r²SCAN, half a hole": -0.42, "LAK, whole hole": -0.32}, "mean energy": {"r²SCAN, whole hole": -0.1, "r²SCAN, half a hole": -0.15, "LAK, whole hole": -0.1}}, "run_times": ["r²SCAN ground state, with core levels and field gradients, in VASP, 2 runs (153 to 154 atoms): 504 to 876 s each on 16 vCPUs (AMD EPYC, Intel Xeon).", "r²SCAN single point with a core hole, and its absorption at that density, in VASP, 2 runs (153 to 154 atoms): 1,374 to 4,765 s each on 16 vCPUs (Intel Xeon).", "r²SCAN single point with half a core hole, and its absorption at that density, in VASP, 2 runs (153 to 154 atoms): 1,343 to 2,002 s each on 16 vCPUs (AMD EPYC).", "LAK single point with a core hole, and its absorption at that density, in VASP, 2 runs (153 to 154 atoms): 1,334 to 2,145 s each on 16 vCPUs (AMD EPYC).", "LAK ground state, with core levels and field gradients, in VASP, 2 runs (153 to 154 atoms): 571 to 756 s each on 16 vCPUs (AMD EPYC, Intel Xeon)."]}